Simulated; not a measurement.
{"formula": "FeAsTe", "space_group": "P2_1/c", "property": "relaxed structure and formation energy", "method": {"name": "r²SCAN", "program": "our DFT code", "known_error": "On compounds other than oxides and halides in our tests, it missed measured formation enthalpies by 0.06 eV per atom and volumes by 1.6% on average. Its competing phases and elements may have used any of our builds. Put on one zero, their energies agreed within 0.13 meV per atom in nine of ten, but about one magnetic run in fifty ended in another state."}, "notes": ["A learned potential took the relaxation's first steps, and DFT finished it. No distortion of lower symmetry was looked for, except any that an order of spins or orbitals brings, so the crystal may be unstable against one.", "The values with spin–orbit coupling rest on a further run, with no atom moved. All the others leave it out.", "The hull is built from a list of measured and predicted phases of these elements, in the same method. Most of those were relaxed by a learned potential and then loosely by DFT, which in a few left the potential's cell as it was.", "In our tests the cohesive energies of 22 transition metals missed by 0.4 eV per atom on average, and a compound carries its elements' errors in proportion.", "Our list of phases has no other structure of this formula, so none was compared."], "caution": "Some of these results are doubtful; see the notes after them.", "values": {"formation_energy_eV_per_atom": -0.116, "energy_above_hull_meV_per_atom": 0, "cohesive_energy_eV_per_atom": 3.38, "band_gap_eV": 0.93, "gap_is_direct": true, "least_direct_gap_eV": 0.93, "density_g_per_cm3": 7.98, "volume_Å3_per_atom": 17.92, "magnetic_order": "none", "formation_energy_with_spin_orbit_eV_per_atom": -0.111, "band_gap_with_spin_orbit_eV": 0.92, "least_direct_gap_with_spin_orbit_eV": 0.92, "dimensions_of_bonding": 3, "is_polar": false, "nearest_neighbours_Å": {"Fe–As": 2.32, "Fe–Te": 2.57}, "neighbours": {"Fe": "3 As (1 at 2.32, 1 at 2.33 and 1 at 2.35 Å), 3 Te (1 at 2.57, 1 at 2.58 and 1 at 2.59 Å) and 1 Fe at 2.86 Å [FeAs₃Te₃ octahedron, angles 82 to 104°]", "As": "3 Fe (1 at 2.32, 1 at 2.33 and 1 at 2.35 Å) and 1 Te at 2.71 Å", "Te": "3 Fe (1 at 2.57, 1 at 2.58 and 1 at 2.59 Å) and 1 As at 2.71 Å"}, "lowest_mixture_of_other_formulas": [{"formula": "FeAs2", "space_group": "Pnnm", "share_of_atoms": 0.5, "formation_energy_eV_per_atom": -0.134, "structure_is_from": "the Materials Project"}, {"formula": "FeTe", "space_group": "Cmme", "share_of_atoms": 0.333, "formation_energy_eV_per_atom": -0.134, "structure_is_from": "the Materials Project"}, {"formula": "Te", "share_of_atoms": 0.167}], "energy_above_that_mixture_meV_per_atom": -4}, "measured": ["Measured: density 7.98 g/cm³ (arsenopyrite type, 298 K, X-ray density)."], "structure": {"cell": {"a": 6.202, "b": 6.102, "c": 6.227, "beta": 114.13}, "sites": [["Fe", "4e", 0.2146, 0.0094, 0.2077], ["As", "4e", 0.143, 0.1478, 0.8376], ["Te", "4e", 0.3464, 0.6285, 0.1342]], "relaxed_in": "r²SCAN", "before_relaxation": {"source": "a calculated one from the Materials Project", "space_group": "P2_1/c", "cell": {"a": 6.194, "b": 6.096, "c": 6.226, "beta": 114.08}, "sites": [["Fe", "4e", 0.2147, 0.0093, 0.2076], ["As", "4e", 0.1431, 0.1479, 0.8376], ["Te", "4e", 0.3462, 0.6287, 0.1334]]}}, "repeats": [{"of": "relaxation and ground state", "report": ["VASP relaxed FeAsTe again in r²SCAN, from our DFT code's structure but with its own starting spins, with VASP's own PAW files and energies of the elements. Our DFT code's values are in brackets.", "It has space group P2_1/c, with a = 6.197 Å (6.202 Å), b = 6.099 Å (6.102 Å), c = 6.225 Å (6.227 Å), β = 114.15° (114.13°), and no atom shifted by more than 0.003 Å within the cell.", "Formation energy: −0.120 eV per atom (−0.116).", "Volume: 17.89 Å³ per atom (17.92).", "Gap: 0.93 eV (0.93)."], "run_times": {"this_calculation": ["The learned potential PET-OMat, finite-difference Hessian to precondition DFT's relaxation (12 atoms): 14 s on 4 vCPUs (AMD EPYC)."]}}], "notes_on_the_results": {"notes": ["Through its 3 As, Fe shares an edge with 1 Fe, and corners with 4 Fe (Fe–As–Fe 129 to 133°). That count leaves out Te.", "The formation energy is relative to ferromagnetic bcc Fe, black As (not its usual form) and trigonal Te.", "The relaxed crystal is itself among the listed phases, one from the Materials Project, and the Materials Project or the COD lists a sample in its space group.", "No moments survive from a start with parallel spins.", "The band gap is direct, at the zone-boundary point k = (0.5, 0, 0). Here k is in the reciprocal axes of the conventional cell.", "Without spin–orbit coupling, a narrow gap in r²SCAN of a compound of Sb, Te, Hg or Tl can be too wide as well as too narrow."]}, "run_times": {"relaxation_and_ground_state": ["Our DFT code, r²SCAN single point, 3 runs (12 atoms): from 11 s (56 k-points) to 22 s (180 k-points) on 4 vCPUs (AMD EPYC), summing to 53 s.", "Our DFT code, r²SCAN relaxation (12 atoms, 96 k-points, 7 steps): 12 s on 16 vCPUs (AMD EPYC).", "Our DFT code, r²SCAN single point with band energies (12 atoms, 5×5×5 k-mesh, bands at 192 k-points): 12 s on 16 vCPUs (Intel Xeon).", "Our DFT code, r²SCAN single point with band energies, 2 runs (12 atoms, 5×5×5 k-mesh): 18 s (bands at 20 k-points) and 21 s (bands at 38 k-points) on 4 vCPUs (AMD EPYC).", "Our DFT code, r²SCAN+SOC single point with band energies (12 atoms, 56 k-points, bands at 12 k-points): 17 s on 16 vCPUs (AMD EPYC).", "Together these used 17 vCPU-minutes."]}}